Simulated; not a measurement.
{"formula": "Zr3BN", "space_group": "Cmcm", "property": "orbital make-up of the electronic states", "method": {"name": "r²SCAN, with Löwdin's projections of the states", "program": "our DFT code", "known_error": "In our tests on 61 crystals, our DFT code and VASP agreed within 0.05 eV on a centre and 1 point on a share nine times in ten, but another choice of orbitals often changes a share by 10 to 60% of itself, and typically moves a centre by 0.1 eV, or by 0.3 for an early metal's d and 0.7 for a metal's p."}, "notes": ["Our DFT code projects the states on free atoms' orbitals, made orthogonal by Löwdin's method, and our own script averages over energy, so counts and shares are approximate.", "A shell's centre is the mean energy of the middle 80% of its filled states, over all its element's atoms, and its marks are the means around their 10% and 90% points. Its count includes its share of the bonds, so a formally empty shell has one too.", "What a shell has below the lowest energy that is counted, as in the 2s bands of N, O and F, is left out, so its count can be short.", "Energies are from the Fermi level, and states are counted down to −12 eV. A shell may have gaps between its marks, so its centre is a mean and needn't be a level. Weight in a distant band can pull a mark far out, and the centre too.", "Densities of states are of both spins, and are converged to about 5%, except beside narrow peaks and in dips. Those at the Fermi level are averaged over about 0.1 eV, so beside a steep edge they take in its tail.", "The rest of the states lies in shells that aren't named, such as most elements' outer s, or in no orbital, as between the atoms. Most metals' empty p shells aren't projected on, so their neighbours' counts and shares take in part of that weight."], "structure": {"cell": {"a": 3.355, "b": 10.717, "c": 8.361}, "sites": [["Zr", "4c", 0, 0.0771, 0.25], ["Zr", "8f", 0, 0.3643, 0.0673], ["B", "4c", 0, 0.7413, 0.25], ["N", "4a", 0, 0, 0]], "relaxed_in": "r²SCAN", "starting_structure": "a calculated one from the Alexandria database"}, "values": {"filled_shells": {"Zr 4d": {"electrons_per_atom": 2.8, "centre_eV": -2.17, "lower_mark_eV": -5.5, "upper_mark_eV": -0.4}, "B 2p": {"electrons_per_atom": 2.6, "centre_eV": -2.01, "lower_mark_eV": -3.3, "upper_mark_eV": -0.7}, "N 2p": {"electrons_per_atom": 4.1, "centre_eV": -4.67, "lower_mark_eV": -5.5, "upper_mark_eV": -3.1}}, "states_at_the_fermi_level_per_eV_per_atom": 0.54, "mean_states_per_eV_per_atom_in_ranges_from_the_fermi_level": {"−1.5 to 0 eV": 0.62, "−0.3 to 0 eV": 0.57, "0 to 0.3 eV": 0.66, "0 to 1.5 eV": 0.4}, "shares_at_the_fermi_level_percent": {"Zr 4d": 80, "B 2p": 10, "N 2p": 2, "the rest": 8}, "states_at_the_fermi_level_per_eV_per_atom_of_its_element": {"Zr 4d": 0.71, "B 2p": 0.27, "N 2p": 0.055}}, "ground_state": {"method": "r²SCAN", "program": "our DFT code", "energy_above_hull_meV_per_atom": 74, "magnetic_order": "none"}, "notes_on_the_results": {"notes": ["Within 1.5 eV of the Fermi level the density of states, per eV and atom and averaged over about 0.1 eV, is highest (0.85) at −0.60 eV. It stays above half of that from −1.28 to +0.42 eV. Within 1.5 eV of the Fermi level it is lowest (0.22) at +0.90 eV."]}, "run_times": {"this_property": ["Our DFT code, r²SCAN single point with density of states (10 atoms, 605 k-points, 3,200-point k-mesh for the density of states): 22 s on 16 vCPUs (AMD EPYC)."]}}